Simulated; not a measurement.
{"formula": "Li2O2", "space_group": "C2/m", "property": "phonon spectrum", "method": {"name": "harmonic phonons by finite displacements in r²SCAN", "program": "The DFT code for the forces and phonopy 4.13 for the interpolation, with our own scripts for the force constants and sums", "known_error": "In our tests of r²SCAN on insulators without moments, the highest optical frequency at Γ, without any longitudinal shift, was typically 1.3% from the measured one (91 crystals) and the entropy at 298 K 1.2% (62), with nine in ten within about 6 and 4%, but one soft polar mode was 30% too low."}, "notes": ["The force constants are from frozen waves at 24 distinct wavevectors, on a superlattice that is at least 13 Å across.", "The LO–TO splitting is from Born charges and ε∞ found by perturbation theory with r²SCAN.", "The sums over the modes are given whether or not the crystal survives to each temperature, and leave out anharmonicity and thermal expansion.", "An instability between the calculated wavevectors could be missed, as could a weak one to a uniform strain.", "The Debye temperature is that of a Debye spectrum with the same mean frequency, and can lie far from the usual one, which rests on the sound waves.", "The dispersion's lines are in the reciprocal axes of the conventional cell, and run from Γ up to the wave that doubles the primitive cell. A point with * is interpolated, which is least sure for the lowest branches, and can make a real mode imaginary. At ζ = 0 the longitudinal modes have their shift for that direction.", "Wavevectors q are in the reciprocal axes of the conventional cell.", "The remaining notes are on the crystal's structure and ground state.", "The gap in r²SCAN is typically 20 to 30% too narrow, by our tests."], "caution": "The crystal's structure or ground state is in some doubt; see the notes after the results.", "structure": {"cell": {"a": 5.631, "b": 3.473, "c": 3.885, "beta": 112.48}, "sites": [["Li", "4i", 0.2167, 0, 0.2509], ["O", "4i", 0.1133, 0, 0.6837]], "relaxed_in": "r²SCAN", "starting_structure": "a calculated one from the Alexandria database"}, "values": {"has_imaginary_modes": false, "highest_frequency_cm-1": 879, "optical_frequencies_at_gamma_cm-1": [215, 302, 381, 447, 474, 478, 492, 551, 879], "frequencies_at_zone_boundary_cm-1": {"q = (1, 0, 0)": [91, 272, 286, 287, 294, 348, 374, 476, 508, 548, 583, 849], "q = (0, 0, 1/2)": [122, 187, 224, 274, 315, 400, 450, 492, 502, 539, 547, 854], "q = (1/2, 1/2, 0)": [134, 223, 303, 342, 352, 358, 406, 467, 491, 517, 543, 865], "q = (1, 0, 1/2)": [144, 191, 220, 302, 320, 395, 439, 462, 515, 519, 586, 871], "q = (1/2, 1/2, 1/2)": [220, 252, 254, 297, 334, 348, 391, 444, 488, 534, 643, 865]}, "dispersion_cm-1": {"(ζ, 0, 0)": {"ζ = 0": [0, 0, 0, 215, 364, 381, 447, 478, 492, 551, 611, 879], "ζ = 1/4*": [51, 89, 113, 219, 356, 384, 439, 476, 491, 551, 608, 875], "ζ = 1/2": [86, 168, 207, 236, 340, 378, 412, 483, 484, 551, 601, 864], "ζ = 3/4*": [94, 237, 260, 272, 314, 358, 388, 478, 499, 550, 591, 854], "ζ = 1": [91, 272, 286, 287, 294, 348, 374, 476, 508, 548, 583, 849]}, "(0, ζ, 0)": {"ζ = 0": [0, 0, 0, 215, 302, 381, 447, 474, 478, 551, 670, 879], "ζ = 1/4*": [82, 107, 175, 275, 310, 379, 453, 461, 475, 532, 641, 875], "ζ = 1/2": [163, 210, 291, 308, 359, 366, 411, 464, 495, 497, 578, 865], "ζ = 3/4*": [171, 273, 294, 311, 333, 334, 378, 465, 507, 545, 550, 854], "ζ = 1": [91, 272, 286, 287, 294, 348, 374, 476, 508, 548, 583, 849]}, "(0, 0, ζ)": {"ζ = 0": [0, 0, 0, 215, 381, 428, 447, 478, 492, 551, 592, 879], "ζ = 1/8*": [47, 63, 95, 217, 375, 424, 450, 479, 492, 549, 587, 875], "ζ = 1/4": [86, 120, 179, 220, 357, 417, 450, 484, 492, 545, 575, 866], "ζ = 3/8*": [113, 167, 223, 244, 331, 407, 448, 492, 494, 541, 559, 857], "ζ = 1/2": [122, 187, 224, 274, 315, 400, 450, 492, 502, 539, 547, 854]}}, "density_of_states": {"bin_width_cm-1": 50, "percent_of_modes": [0, 1, 4, 6, 9, 9, 14, 11, 6, 14, 9, 5, 3, 1, 0, 0, 0, 8]}, "mean_frequency_cm-1": 413, "mean_frequency_by_element_cm-1": {"Li": 435, "O": 392}, "debye_temperature_of_the_mean_frequency_K": 793, "widest_gap_cm-1": 142, "branch_groups": [{"branches": 11, "range_cm-1": [0, 707], "kinetic_energy_percent": {"Li": 54, "O": 46}}, {"branches": 1, "range_cm-1": [849, 879], "kinetic_energy_percent": {"O": 99}}], "zero_point_energy_meV_per_atom": 76.9, "vibrational_free_energy_meV_per_atom": {"50 K": 77, "100 K": 76, "200 K": 71, "298 K": 59, "600 K": -11, "1000 K": -159}, "vibrational_entropy_J_per_K_mol_atoms": {"50 K": 0.3, "100 K": 2.2, "200 K": 8.4, "298 K": 14.7, "600 K": 29.1, "1000 K": 41.1}, "isochoric_heat_capacity_J_per_K_mol_atoms": {"50 K": 1.0, "100 K": 5.0, "200 K": 13.3, "298 K": 17.9, "600 K": 22.7, "1000 K": 24.1}, "isochoric_specific_heat_at_298_K_J_per_g_K": 1.56, "mean_on_site_force_constant_N_per_m": {"Li": 84, "O": 196}, "rms_displacement_along_one_axis_at_298_K_Å": {"Li": 0.109, "O": 0.095}, "rms_displacement_along_one_axis_at_0_K_Å": {"Li": 0.081, "O": 0.061}, "rms_displacement_by_axis_at_298_K_Å": {"Li": {"a": 0.107, "b": 0.113, "c": 0.103}, "O": {"a": 0.092, "b": 0.108, "c": 0.083}}}, "measured": ["Measured on Li2O2 (hexagonal, P63/mmc): heat capacity 16.9 cal/(mol K) (298 K).", "Measured on Li2O2 (P63/mmc): heat capacity 70.6 J/(mol K), or 17.6 J/(K·mol of atoms) (298 K).", "Measured on Li2O2 (P63/mmc): heat capacity 16.88 cal/(mol K), or 17.66 J/(K·mol of atoms) (298 K).", "Measured on Li2O2 (P63/mmc): highest zone-centre phonon 790 cm⁻¹ (powder, Raman).", "Measured on Li2O2 (hexagonal, P63/mmc): standard entropy 13.5 cal/(mol K).", "Measured on Li2O2 (P63/mmc): standard entropy 56.48 J/(mol K), or 14.12 J/(K·mol of atoms) (298 K)."], "ground_state": {"method": "r²SCAN", "program": "dft", "energy_above_hull_meV_per_atom": 22, "magnetic_order": "none"}, "notes_on_the_results": {"notes": ["The optical frequencies at Γ are without the shift of the longitudinal modes, which takes none above the highest.", "The zone's boundary is listed only where a wave doubles the cell. The softest mode there has 69% of its kinetic energy on O and 31% on Li, and moves the atoms mostly along b.", "The remaining notes are on the crystal's structure and ground state.", "The crystal lies 22 meV per atom above another structure of this formula, one from the Materials Project in space group P6_3/mmc."]}, "run_times": {"this_property": ["r²SCAN single point, 133 runs: from 7 s (4 atoms, 8×8×8 k-mesh) to 26 s (16 atoms, 128 k-points) on 4 vCPUs (AMD EPYC), summing to 36 min.", "r²SCAN DFPT permittivity and Born charges with their ground state (4 atoms, 245 k-points, further k-points of its own for the field's response): 8 s on 4 vCPUs (AMD EPYC).", "phonopy, phonon spectrum and thermal properties from given force constants (4 atoms): 2 s on 4 vCPUs (Intel Xeon).", "phonopy, phonon density of states from given force constants (4 atoms): 1 s on 4 vCPUs (Intel Xeon).", "phonopy, phonon dispersion from given force constants (4 atoms): 1 s on 4 vCPUs (Intel Xeon).", "Together these used 2.4 vCPU-hours."]}}